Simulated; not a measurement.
{"formula": "La3Pd2Cu", "space_group": "P4/mmm", "property": "plasma frequency and Fermi velocity", "method": {"name": "r²SCAN", "program": "The DFT code and BoltzTraP2 26.3.1", "known_error": "In our tests on 28 metals, its plasma frequencies missed the measured ones by 13% in the median and were mostly too high, most of all in the magnets Fe and FeSn, at 1.7 and 2.6 times the measured."}, "notes": ["BoltzTraP2 interpolated the bands from 355 irreducible k-points. The sums over the Fermi surface are at 300 K, without spin–orbit coupling. The plasma frequency is Drude's, unscreened. All electrons are taken to have one mean free path λ, which isn't calculated. Correlations that make electrons heavier are left out."], "caution": "The crystal's structure or ground state is in some doubt; see the notes after the results.", "values": {"plasma_frequency_eV": 4.13, "rms_fermi_velocity_1e5_m_per_s": 4.87, "resistivity_times_mean_free_path_1e-16_ohm_m2": 15.0, "lowest_plasma_frequency_eV": 3.58, "highest_plasma_frequency_eV": 4.38, "resistivity_times_mean_free_path_along_best_axis_1e-16_ohm_m2": 13.1, "resistivity_times_mean_free_path_along_worst_axis_1e-16_ohm_m2": 20.9}, "structure": {"cell": {"a": 3.672, "c": 10.924}, "sites": [["La", "1a", 0, 0, 0], ["La", "2g", 0, 0, 0.3352], ["Pd", "2h", 0.5, 0.5, 0.1677], ["Cu", "1d", 0.5, 0.5, 0.5]], "relaxed_in": "r²SCAN", "starting_structure": "a calculated one from the Alexandria database"}, "ground_state": {"method": "r²SCAN", "program": "dft", "energy_above_hull_meV_per_atom": 72, "magnetic_order": "none"}, "notes_on_the_results": {"notes": ["The plasma frequency is 4.38 eV in the ab plane and 3.58 along c, with a root mean square of 4.13. On their own k-mesh, these sums have 0.68 states per eV and atom at the Fermi level.", "The resistivity times λ is 13.1 × 10⁻¹⁶ Ω m² in the ab plane and 20.9 along c, with a harmonic mean of 15.0.", "The remaining notes are on the crystal's structure and ground state.", "Another structure of this formula, one built by analogy with a form of Dy₃NiPd₂, in space group P2_1/m, lies 62 meV per atom below the crystal."]}, "run_times": {"this_property": ["r²SCAN single point with band energies, 2 runs (6 atoms, 288 k-points): 16 s (bands at 60 k-points) and 22 s (bands at 140 k-points) on 4 vCPUs (Intel Xeon).", "r²SCAN single point with band energies, 3 runs (6 atoms, 288 k-points): from 12 s (bands at 355 k-points) to 17 s (bands at 320 k-points) on 16 vCPUs (Intel Xeon), summing to 42 s.", "BoltzTraP2, band interpolation and Boltzmann transport, 3 runs (6 atoms): from 6 s (7 bands, 355 irreducible k-points) to 7 s (6 bands, 140 irreducible k-points) on 4 vCPUs (AMD EPYC), summing to 20 s.", "Together these used 15 vCPU-minutes."]}}